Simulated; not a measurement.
{"subject": "GaP with Sn on 1.56% of the Ga sites (3.9×10²⁰ cm⁻³)", "series": ["Dopants on 1.56% of the Ga sites of GaP (3.9×10²⁰ cm⁻³)", "Sn on Ga in GaP"], "host": {"name": "GaP", "space_group": "F-43m", "conventional_vectors_ang": {"a": [5.452, 0.0, 0.0], "b": [0.0, 5.452, 0.0], "c": [0.0, 0.0, 5.452]}, "about": "Its lattice was relaxed beforehand in our DFT code, with r²SCAN.", "conduction_edge_at": "0.86 of the way from Γ to X", "valence_edge_at": "Γ"}, "cell": {"about": "One neutral dopant in a periodic cell with the undoped lattice, so the dopants form an ordered array, all of them substitutional, with no pairs, clusters or compensating defects. It doesn't show whether so much can be dissolved, or how much of it would be active in a real sample. In particular, one neutral dopant can't form a negative DX centre by taking another's electron.", "formula": "Ga63P64Sn", "nearest_dopants_apart_ang": 15.4, "vectors_ang": [[0.0, 10.904, 10.904], [10.904, 0.0, 10.904], [10.904, 10.904, 0.0]]}, "structure": {"method": "r²SCAN in VASP 6.6.1 (our patched build), on a k-mesh of 3×3×3, through Γ, with our own optimiser. PBEsol first relaxed 6 starts with no symmetry in a cell of 64 atoms: the dopant on its site, with its neighbours moved out or in, with a bond broken in either of two ways, and shaken. r²SCAN then relaxed the lowest few there, each with the symmetry that it nearly had, and the best once more with no symmetry and a bond stretched. The lowest, and up to three others that might be lower at this concentration, were then relaxed in this cell. A form with less symmetry is taken only if it's lower by about 0.03 eV. In r²SCAN, a dopant whose valence differs from the replaced atom's began with a moment, and unless one is given lost it, or was lower without it. A hybrid's own relaxation, which wasn't run, might trap a carrier that this leaves free.", "site": "Ga site, beside 4 P", "point_group": "-43m", "keeps_the_site's_symmetry": true, "dopant's_move_ang": 0.0, "bonds_ang": ["P 2.506", "P 2.506", "P 2.506", "P 2.506"], "the_replaced_atom's_bonds_ang": ["P 2.361", "P 2.361", "P 2.361", "P 2.361"], "atoms_near_the_dopant_ang": ["Sn 0.000 0.000 0.000", "P -1.447 -1.447 1.447", "P 1.447 1.447 1.447", "P -1.447 1.447 -1.447", "P 1.447 -1.447 -1.447", "Ga 2.761 2.761 -0.021", "Ga -2.761 -2.761 -0.021", "Ga 2.761 -0.021 2.761", "Ga 0.021 -2.761 2.761", "Ga -2.761 -0.021 -2.761", "Ga 0.021 2.761 -2.761", "Ga -0.021 2.761 2.761", "Ga -2.761 0.021 2.761", "Ga -2.761 2.761 0.021", "Ga -0.021 -2.761 -2.761", "Ga 2.761 0.021 -2.761", "Ga 2.761 -2.761 0.021"]}, "lattice_strain": {"no_result": "It's left out, as this cell's k-mesh is too coarse. "}, "bands": {"method": "Each method is a self-consistent run in VASP 6.6.1 (our patched build) on the structure above, with a Gaussian smearing of 0.08 eV and no spin–orbit coupling. Our own script unfolds its orbitals by projecting them on the host's Bloch states. A doped cell's band edge is where most of the weight of the host's edge state has gone, so the dopant's own states may lie in the gap beyond it. Where the dopant splits degenerate states, an edge or valley is the mean of those that fold onto one k-point of the cell. Changes are from the same cell with no dopant, and an edge's own shift is against the mean potential at the cores of the host's atoms beyond the dopant's neighbours. A share on an atom is that of the weight within all the atoms' spheres. Carriers count as free where over half of their orbital (or 35%, if that gives a whole number of them) lies on the host's few states nearest the edge, or nearly all on its nearest dozen, and the edge itself holds some. Two filled orbitals that share one such state evenly count as one. The plane waves reach 430 eV, with the PAW files Ga_d_GW, P_GW and Sn_d. The undoped host's Fermi surface for that many carriers comes from fine k-meshes of its primitive cell, in the same method, at 0 K, and gives the rigid bands' values. The unfolded band's shift and slope at 2 pairs of k-points then give the values with the dopant, and those with the same carriers in a uniform background in its place. Those points lie away from the array's Bragg planes, on HSE06's surface for the nearest of 0.5, 1, 2 or 3 carriers in the cell. An ordered array also slows an orbital just by mixing in the host's states that it folds nearby, as a random alloy wouldn't. So the slope is divided by that which the same mixture of up to 14 of the nearest would have in the rigid bands. The Fermi level and the edges keep the array's repulsion between those states, except among nearly level ones, whose mean is taken. The optical mass is ne²/ε₀ωp², with ωp unscreened, so a measured plasma edge lies lower by about √ε∞. It has no enhancement by phonons. None of these functionals has the carriers' dynamical screening, which narrows a real doped crystal's gap, and only the hybrid has part of their exchange.", "known_error": "The masses missed our check against measured plasma energies: for 10 pairs of host and dopant, HSE06's median error was 32%, and the meta-GGAs' 19 to 34%. In HSE06, Mo in In₂O₃ got no mass, and counts as a miss. P in Ge was within 1%, Sn in In₂O₃ about 10% too light, C in GaAs 45% too heavy, and Nb in SrTiO₃ 65% too light. Two labs' masses for Al in ZnO themselves differ by a factor of 1.8. The rise of the absorption edge, or of the Fermi level over the valence edge, missed our check: for 10 donors in oxides and GaN, HSE06's was always above the measured one, by a median of 0.24 eV, or 82%, and the meta-GGAs' by 0.23 to 0.29 eV. It had the right order in 39 of the 41 pairs of one lab's samples that differ by over 0.05 eV. The gap's narrowing by carriers missed our check: for Si in β-Ga₂O₃ and Zn in GaAs, HSE06 gave only about 12% of that inferred from measurements, and the meta-GGAs about 5%. Which of a dopant's carriers are bound, and its own levels, weren't checked against measurements, and one dopant in a cell can't be a mixture of charge states. Mo on 6.25% of In₂O₃'s In sites has no free electrons here in HSE06, though measured Mo-doped films have 2 to 5×10²⁰ cm⁻³. In our tests on F in ZnO and Al in Si, a cutoff of 620 eV with finer grids moved the meta-GGAs' change of gap, Fermi level and mass by at most 1%. For Al in 54 atoms of Si, a finer k-mesh moved HSE06's by 3%, 1% and under 1%. The array's shape matters. For 147 dopants in two shapes of cell, scaled to one concentration, r²SCAN's change of gap differed by a median of 0.012 eV (28% of it), and for one in ten by over 0.04 eV, or more than its own size. Between two shapes of cell, for 120 donors and acceptors in r²SCAN, the dopant's effect on the Fermi level differed by a median of 0.006 eV (2% of its depth), and for one in ten by over 0.04 eV (9%). Its effect on the mass differed by under 4% of the mass for nine in ten. ", "r²SCAN, a meta-GGA": {"k_mesh": "3×3×3, through Γ", "spin": "It was started with a moment, and lost it.", "outcome": "Each dopant gives 1 free electron to the host's conduction band, or 3.9×10²⁰ cm⁻³.", "undoped_gap_eV": 1.851, "gap_change_eV": -0.028, "conduction_edge": {"shift_eV": -0.046, "weight_kept_percent": 97, "on_the_dopant_percent": 4.4}, "valence_edge": {"shift_eV": -0.018, "weight_kept_percent": 100, "on_the_dopant_percent": 0.3}, "next_valleys": [{"band": "conduction", "at": "L", "from_the_edge_when_undoped_eV": 0.184, "change_eV": 0.003}, {"band": "conduction", "at": "Γ", "from_the_edge_when_undoped_eV": 0.486, "change_eV": -0.032}], "free_electrons": {"with_the_dopant": {"fermi_level_above_the_conduction_edge_eV": 0.135, "fermi_level_above_the_valence_edge_eV": 1.958, "optical_mass_in_electron_masses": 0.407, "unscreened_plasma_energy_eV": 1.14}, "undoped_in_a_uniform_background": {"gap_change_eV": -0.004, "fermi_level_above_the_conduction_edge_eV": 0.141, "optical_mass_in_electron_masses": 0.393, "unscreened_plasma_energy_eV": 1.16}, "undoped_with_rigid_bands": {"fermi_level_above_the_conduction_edge_eV": 0.141, "optical_mass_in_electron_masses": 0.393, "unscreened_plasma_energy_eV": 1.16, "states_at_the_fermi_level_per_eV_cm3": 4.3e+21}, "rigid_bands'_change_with_spin_orbit_coupling": {"fermi_level's_depth_eV": 0.0, "optical_mass_percent": 0}}, "band_at_the_fermi_surface": {"slope_over_the_undoped_band's": 0.97, "at_each_pair_of_k_points": [0.96, 0.97], "with_only_the_seven_nearest_put_down_to_the_array": 0.95, "with_the_array's_own_slowing": 0.91, "weight_kept_percent": 90, "on_the_dopant_percent": 6.0, "mostly_in_its_shell": "s", "on_the_replaced_atom_when_undoped_percent": 1.0}}, "TASK, a meta-GGA made for band gaps": {"k_mesh": "3×3×3, through Γ", "spin": "It was started with a moment, and lost it.", "outcome": "The dopant mixes so strongly with the host's conduction band that its electrons are neither clearly free nor clearly bound, so they are given no number, Fermi level or mass.", "undoped_gap_eV": 2.368, "conduction_edge": {"note": "It isn't well defined, since the dopant spreads its weight over levels that lie well apart.", "split_between": [{"shift_eV": -0.075, "weight_percent": 81}, {"shift_eV": 0.083, "weight_percent": 10}, {"shift_eV": 0.222, "weight_percent": 8}]}, "valence_edge": {"shift_eV": -0.015, "weight_kept_percent": 100, "on_the_dopant_percent": 0.3}, "next_valleys": [{"band": "conduction", "at": "L", "from_the_edge_when_undoped_eV": 0.232, "change_eV": null}, {"band": "conduction", "at": "Γ", "from_the_edge_when_undoped_eV": 0.797, "change_eV": null}], "conduction_band_at_the_level_that_one_electron_for_each_dopant_would_reach": {"slope_over_the_undoped_band's": 0.89, "at_each_pair_of_k_points": [0.88, 0.89], "with_only_the_seven_nearest_put_down_to_the_array": 0.86, "with_the_array's_own_slowing": 0.72, "weight_kept_percent": 65, "on_the_dopant_percent": 12.0, "mostly_in_its_shell": "s", "on_the_replaced_atom_when_undoped_percent": 0.9}}, "LAK, a meta-GGA made for gaps and bonding": {"k_mesh": "3×3×3, through Γ", "spin": "It was started with a moment, and lost it.", "outcome": "Each dopant gives 1 free electron to the host's conduction band, or 3.9×10²⁰ cm⁻³.", "undoped_gap_eV": 2.251, "gap_change_eV": -0.028, "conduction_edge": {"shift_eV": -0.047, "weight_kept_percent": 95, "on_the_dopant_percent": 5.2}, "valence_edge": {"shift_eV": -0.019, "weight_kept_percent": 100, "on_the_dopant_percent": 0.3}, "next_valleys": [{"band": "conduction", "at": "L", "from_the_edge_when_undoped_eV": 0.229, "change_eV": 0.001}, {"band": "conduction", "at": "Γ", "from_the_edge_when_undoped_eV": 0.66, "change_eV": 0.06}], "free_electrons": {"with_the_dopant": {"fermi_level_above_the_conduction_edge_eV": 0.13, "fermi_level_above_the_valence_edge_eV": 2.353, "optical_mass_in_electron_masses": 0.416, "unscreened_plasma_energy_eV": 1.13}, "undoped_in_a_uniform_background": {"gap_change_eV": 0.001, "fermi_level_above_the_conduction_edge_eV": 0.138, "optical_mass_in_electron_masses": 0.397, "unscreened_plasma_energy_eV": 1.16}, "undoped_with_rigid_bands": {"fermi_level_above_the_conduction_edge_eV": 0.138, "optical_mass_in_electron_masses": 0.397, "unscreened_plasma_energy_eV": 1.16, "states_at_the_fermi_level_per_eV_cm3": 4.5e+21}}, "band_at_the_fermi_surface": {"slope_over_the_undoped_band's": 0.95, "at_each_pair_of_k_points": [0.95, 0.96], "with_only_the_seven_nearest_put_down_to_the_array": 0.94, "with_the_array's_own_slowing": 0.88, "weight_kept_percent": 87, "on_the_dopant_percent": 7.4, "mostly_in_its_shell": "s", "on_the_replaced_atom_when_undoped_percent": 1.0}}, "no_result": {"HSE06": "It wasn't run in this cell."}, "agreement": "The methods that give one agree on the number of free carriers. At the undoped lattice the gap narrows in r²SCAN and LAK. Against the rigid bands', the optical mass changes by no more than 8% in r²SCAN and LAK."}, "run_times": ["PBEsol relaxation of a doped cell in VASP, 6 runs (64 atoms): 178 to 394 s each on 8 vCPUs (AMD EPYC, Intel Xeon).", "r²SCAN relaxation of a doped cell in VASP, 4 runs (64 to 128 atoms): 878 to 4,722 s each on 32 vCPUs (AMD EPYC, Intel Xeon).", "r²SCAN bands of the doped cell in VASP, 2 runs (128 atoms): 1,704 to 6,066 s each on 32 vCPUs (AMD EPYC, Intel Xeon).", "r²SCAN bands of the undoped cell in VASP (128 atoms): 2,488 s on 32 vCPUs (Intel Xeon).", "r²SCAN bands of the undoped cell with carriers in a uniform background in VASP (128 atoms): 2,048 s on 32 vCPUs (Intel Xeon).", "TASK bands of the doped cell in VASP (128 atoms): 6,190 s on 32 vCPUs (AMD EPYC).", "TASK bands of the undoped cell in VASP (128 atoms): 4,173 s on 32 vCPUs (Intel Xeon).", "TASK bands of the undoped cell with carriers in a uniform background in VASP (128 atoms): 2,483 s on 32 vCPUs (AMD EPYC).", "LAK bands of the doped cell in VASP (128 atoms): 4,139 s on 32 vCPUs (AMD EPYC).", "LAK bands of the undoped cell in VASP (128 atoms): 1,868 s on 32 vCPUs (AMD EPYC).", "LAK bands of the undoped cell with carriers in a uniform background in VASP (128 atoms): 2,355 s on 32 vCPUs (AMD EPYC).", "r²SCAN stress of the doped cell in VASP (128 atoms): 10,563 s on 32 vCPUs (AMD EPYC).", "r²SCAN stress of the undoped cell in VASP (128 atoms): 3,200 s on 32 vCPUs (Intel Xeon)."]}